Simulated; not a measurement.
{"formula": "BiFeO4", "space_group": "I4_1md", "property": "orbital make-up of the electronic states", "method": {"name": "r²SCAN+U (U = 2.5 eV on Fe), with Löwdin's projections of the states", "program": "our DFT code", "known_error": "In our tests on eleven compounds of Cr to Ni, VASP's U, which acts on other orbitals than our DFT code's, gave the d states 1 to 9 points more of the valence edge, in one made the lowest empty state another band's, and moved the d states' centre up by up to 0.4 eV and the anion's p down by up to 0.6 in the five where those were compared, while another choice of orbitals often changes a share by 10 to 60% of itself."}, "notes": ["Our DFT code projects the states on free atoms' orbitals, made orthogonal by Löwdin's method, and our own script averages over energy, so counts and shares are approximate.", "A shell's centre is the mean energy of the middle 80% of its filled states, over all its element's atoms, and its marks are the means around their 10% and 90% points. Its count includes its share of the bonds, so a formally empty shell has one too.", "What a shell has below the lowest energy that is counted, as in the 2s bands of N, O and F, is left out, so its count can be short.", "Energies are from the valence-band top, and states are counted down to −12 eV, or −17 for Bi 6s. A shell may have gaps between its marks, so its centre is a mean and needn't be a level. Weight in a distant band can pull a mark far out, and the centre too.", "The U lowers the filled states of the shell that it acts on and raises the empty ones, so these figures depend on its size.", "The shares of the highest filled and the lowest empty state are means over any states that are degenerate with them. Those within 0.3 eV can differ, since a flatter band nearby can outweigh that state.", "The rest of the states lies in shells that aren't named, such as most elements' outer s, or in no orbital, as between the atoms. Most metals' empty p shells aren't projected on, so their neighbours' counts and shares take in part of that weight.", "These states are calculated without spin–orbit coupling, which would split Bi 6p.", "The remaining notes are on the crystal's structure and ground state.", "The ground state's two gaps alone don't show whether spin–orbit coupling has inverted the bands.", "In our tests on oxides, the gap in r²SCAN with a U missed measured ones by 0.5 eV on average, and was about as often too wide as too narrow.", "r²SCAN+U can choose the wrong magnetic order, or give one to a crystal that really has none."], "caution": "The crystal's structure or ground state is in some doubt; see the notes after the results.", "values": {"filled_shells": {"Bi 6s": {"electrons_per_atom": 1.0, "centre_eV": -9.19, "lower_mark_eV": -10.2, "upper_mark_eV": -6.8}, "Bi 6p": {"electrons_per_atom": 1.1, "centre_eV": -4.36, "lower_mark_eV": -6.3, "upper_mark_eV": -2.4}, "Fe 3d": {"electrons_per_atom": 5.6, "centre_eV": -5.61, "lower_mark_eV": -6.7, "upper_mark_eV": -1.7}, "O 2p": {"electrons_per_atom": 5.0, "centre_eV": -2.48, "lower_mark_eV": -5.7, "upper_mark_eV": -0.6}}, "shares_within_0.3_eV_of_the_valence_band_top_percent": {"O 2p": 83, "Fe 3d": 13, "the rest": 3}, "shares_within_0.3_eV_of_the_conduction_band_bottom_percent": {"O 2p": 45, "Bi 6s": 27, "Fe 3d": 5, "Bi 6p": 3, "the rest": 19}, "shares_of_the_highest_filled_state_percent": {"O 2p": 82, "Fe 3d": 15, "the rest": 3}, "shares_of_the_lowest_empty_state_percent": {"O 2p": 41, "Bi 6s": 29, "Fe 3d": 5, "Bi 6p": 3, "the rest": 23}}, "structure": {"cell": {"a": 6.758, "c": 6.381}, "sites": [["Bi", "4a", 0, 0, 0], ["Fe", "4a", 0, 0, 0.4835], ["O", "8b", 0, 0.3015, 0.5004], ["O", "8b", 0, 0.3111, 0.9858]], "relaxed_in": "r²SCAN+U (U = 2.5 eV on Fe)", "starting_structure": "a calculated one from the Open Quantum Materials Database"}, "ground_state": {"method": "r²SCAN+U", "program": "our DFT code", "energy_above_hull_meV_per_atom": 43, "magnetic_order": "antiferromagnetic"}, "notes_on_the_results": {"notes": ["The remaining notes are on the crystal's structure and ground state.", "The electrons with a U may settle in several states, and this is the lowest that a search found in this cell."]}, "run_times": {"this_property": ["Our DFT code, r²SCAN+U single point with density of states (12 atoms, 7×7×7 k-mesh, 12×12×12 k-mesh for the density of states, spin-polarised): 55 s on 16 vCPUs (AMD EPYC)."]}}